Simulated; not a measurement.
{"property": "binding of a point defect to a dislocation", "host": "ZnSe", "host_structure": "zinc-blende", "dislocation": "30° Shockley partial", "burgers_vector": "1/6⟨112⟩, 2.31 Å long", "line": "⟨110⟩", "glide_plane": "{111}", "core": "Zn core", "form": "glide set, unreconstructed", "defect": "Zn vacancy", "series": ["Substitutes for Zn, and its vacancy, at the 30° Shockley partial (Zn core) in ZnSe, by defect", "Zn vacancy at the dislocations of ZnSe, by dislocation"], "definition": "The defect's energy in the perfect crystal less that at its best place found at the core, each over the same cell without it, so that a positive value means attraction. The defect is defined by the atoms added and removed, and may take any shape. The main value has the Fermi level at the middle of each method's own gap, and on each side the charge that HSE06 makes stable there, among those found. The cores' own bands keep their filling.", "cell": "A periodic cell of 576 atoms, 16.0 Å long along the line, has two straight dislocations of opposite sign, joined by a ribbon of intrinsic stacking fault. Each lies 19 Å from the nearest other, and the cell was strained to cancel its mean stress, except along the line. The two cores are chemically unlike, and can carry opposite charges, which shifts each one's electrostatic potential. One dislocation takes the defect.", "method": "Plane-wave PAW DFT in our DFT code, at 0 K, with no vibrations or spin–orbit coupling. Every run has a cutoff of 330 eV (the middle of its fade, and below the program's default for many elements), with our DFT code's larger frozen core for Se, and Gaussian smearing of 0.01 eV. r²SCAN relaxed the structures, at its own lattice. The values in HSE06 and a dielectric-dependent r²SCAN hybrid (15.6% exact exchange, which is 1/ε∞ in r²SCAN) are single points on those. Each supercell's energy follows our DFT code's search for lower electronic states, magnetic ones included. The reference is a perfect supercell of 576 atoms with the same length along the line. Forces are under 0.02 eV/Å, at the k-point (¼, ¼, ¼). Charged cells have Kumagai and Oba's correction, with r²SCAN's static permittivity (a mean of 9.5), and the two cells are aligned by the potential at the atoms farthest from the cores. A charge counts only where our own test finds its carriers bound to the defect, and not spread through the cell or along a core. A carrier that only a hybrid's own relaxation would trap is missed.", "search": "At the core the learned potential PET-MAD made 56 relaxations, from unlike sites and from random leaps. At each charge of the main search another learned potential relaxed 34 starts. In 64 more in all, a neighbour had filled the vacancy. DFT relaxed 13 structures: the lowest of those and some sites picked for their strain or bonding, and at other charges its own lowest and some with a bond opened. The perfect crystal was searched likewise, with 13 in DFT. At the charge 0 in the perfect crystal, r²SCAN's lowest state is a triplet, but the energy in HSE06 is that of another structure (4 Se at 1.93–2.36 Å from the defect's middle), which in r²SCAN has no net spin and lies 0.23 eV higher.", "known_errors": "This kind of calculation missed its small check against measurements. In Si, r²SCAN binds neutral O 44% and neutral B 90% more strongly than measured, and neutral Au 53% more weakly, though measurements average over sites. A weaker check of sites, mostly against images of nitride alloys, passed with 9 of 10: in eight cases in GaN, AlN and diamond (four from one experiment) r²SCAN puts the solute on the observed side of the core, as its size alone would, and in GaN it picks the dislocation that gathers more Al, but not the one that gathers more Mg. Binding energies in other hosts, and the charge levels, are unchecked. In 15 repeats, a cell with 1.8 times the atoms changed r²SCAN's binding by 0.025 eV (3%) on average, and by up to 0.08 eV (20%) for a charged dopant in GaAs. In 5, a longer line changed it by 0.016 eV (1%) on average. In 29 random cases, two searches from different seeds, one twice as wide and neither with exchanges of atoms, gave main values within 0.05 eV in 25. For a vacancy and an interstitial in SiC they differed by 0.6 and 0.7 eV (19 and 66%). In 6 cases the energy at some charge differed by over 0.1 eV, so the other charges and the levels are less sure. On 67 bindings in 14 semiconductors, r²SCAN in VASP differed by 0.024 eV (2%) on average, and at most by 0.18 eV (43%), for Cu in InP. That leaves out five in which VASP ended in another spin state, and those in which it gave no value. In 58 tests of r²SCAN, PBEsol and RPBE on small cells, these settings gave forces within 0.5% of those at 600 eV with the default cores.", "doubts": ["A charged defect's binding here includes the electrostatic potential of a charged line, which depends on the distance to the other core, and in a real crystal on its screening."], "charge": {"at_the_core": -2, "in_the_perfect_crystal": -2}, "binding_energy_eV": {"r²SCAN": 1.72, "HSE06": 1.82, "dielectric-dependent r²SCAN hybrid": 1.83}, "agreement": "All find attraction. They span 0.11 eV, or 6% of their mean size.", "by_charge": {"+2": {"r²SCAN at the core": "leaves holes in a band", "r²SCAN in the perfect crystal": "1 Se at 2.08 Å from the defect's middle, 0.0 μB, and metastable, as freeing carriers to a band gains 0.44 eV"}, "+1": {"r²SCAN at the core": "not calculated", "r²SCAN in the perfect crystal": "4 Se at 2.34–2.35 Å from the defect's middle, 3.0 μB"}, "0": {"r²SCAN at the core": "3 Se at 1.68–2.22 Å from the defect's middle, 0.0 μB, but not stable while the clean core is neutral, so the core itself may hold these carriers", "r²SCAN in the perfect crystal": "4 Se at 2.33–2.34 Å from the defect's middle, 2.0 μB"}, "−1": {"r²SCAN at the core": "leaves holes in a band", "r²SCAN in the perfect crystal": "4 Se at 2.31–2.36 Å from the defect's middle, 1.0 μB"}, "−2": {"r²SCAN at the core": "3 Se at 2.13–2.16 Å from the defect's middle, 0.0 μB", "r²SCAN in the perfect crystal": "4 Se at 2.30–2.31 Å from the defect's middle, 0.0 μB", "binding_eV": {"r²SCAN": 1.72, "HSE06": 1.82}}}, "charge_levels": {"about": "Transitions between the charges that count, in eV above the perfect crystal's valence edge, so with no shallow, hydrogen-like ones. HSE06 has only the charges that r²SCAN makes stable, or nearly so, in or near its gap, at the core or in the crystal. The core's are given only within the window in which the clean core stays neutral, as judged by the clean array's bands and by opening or forming a bond to trap two carriers, with like trials of one.", "r²SCAN": {"crystal's_gap": 1.88, "in_the_perfect_crystal": {"0/−1": 0.16, "−1/−2": 0.46}, "window": [0.57, 1.56], "at_the_core": "none found", "binding_eV_with_the_Fermi_level_at_the_window's_ends": [1.72, 1.72]}, "HSE06": {"crystal's_gap": 2.42, "in_the_perfect_crystal": {"+2/0": 0.29, "0/−2": 0.64}, "window": [0.62, 2.0], "at_the_core": "none found", "binding_eV_with_the_Fermi_level_at_the_window's_ends": [1.78, 1.82]}}, "by_place": {"about": "r²SCAN's binding at each unlike place that it relaxed, with the charge −2 there and in the perfect crystal.", "columns": ["x from the core's middle (Å)", "y", "the clean site's volume (% over the crystal's)", "nearest atoms", "binding (eV)"], "rows": [[0.0, 0.2, 14.5, "3 Se at 2.13–2.16 Å from the defect's middle", 1.72], [-3.2, 0.0, -1.0, "4 Se at 2.19–2.65 Å from the defect's middle", 1.05], [-1.8, -3.4, 3.2, "4 Se at 2.25–2.49 Å from the defect's middle", 0.91], [-9.8, -9.9, 0.0, "4 Se at 2.30–2.31 Å from the defect's middle", 0.02, "between the dislocations"]]}, "structures_in_r²SCAN": {"about": "Of the main states. Atoms are given in Å from the middle of the defect, with z along the line, and at the core y normal to {111}. The crystal's nearest neighbours are 2.45 Å apart.", "clean_core": {"period_ang": 4.01, "in_8.01_ang_of_line": {"rings_of_3_4_5_or_7_atoms": {}, "atoms_without_their_four_usual_neighbours": {"Zn bonded to 3 Se": 2}}, "shortest_and_longest_bonds_ang": {"Zn–Se": [2.36, 2.52]}, "least_and_greatest_bond_angle_deg": [94, 125]}, "at_the_core": {"ang_from_the_core's_middle": 0.2, "side": "level with its middle", "clean_site's_Voronoi_volume_percent_over_the_crystal's": 14.5, "clean_site's_neighbours": {"Se": 3}, "electron's_potential_energy_at_the_clean_site_over_the_far_atoms'_eV": -0.92, "nearest_atoms": "3 Se at 2.13–2.16 Å from the defect's middle", "ang_off_its_site": 0.0, "host_atoms_that_moved_over_0.3_bonds": 0, "moment_added_to_the_cell_muB": 0.0, "charge_correction_eV": 0.31, "atoms": ["Se 0.01 2.13 0.04", "Se -1.80 -0.97 0.62", "Se 1.81 -0.99 -0.63", "Zn -3.09 -0.23 -1.30", "Zn 3.09 -0.24 1.29", "Zn -1.11 3.12 -1.79", "Zn 2.18 3.08 -0.19", "Zn -1.12 3.10 1.90", "Zn 0.05 -0.01 -3.86", "Zn -0.04 -0.01 3.87", "Zn -1.80 -3.38 0.76", "Zn 1.85 -3.40 -0.84", "Zn -3.23 -0.27 2.39", "Zn 3.24 -0.28 -2.41", "Se 2.02 -1.08 3.42", "Se -2.02 -1.07 -3.42", "Se -3.38 2.20 -1.72", "Se 3.39 2.19 1.75"]}, "in_the_perfect_crystal": {"nearest_atoms": "4 Se at 2.30–2.31 Å from the defect's middle", "ang_off_its_site": 0.0, "host_atoms_that_moved_over_0.3_bonds": 0, "moment_added_to_the_cell_muB": 0.0, "charge_correction_eV": 0.31, "atoms": ["Se 1.09 -0.77 -1.88", "Se 1.09 -0.77 1.88", "Se 0.00 2.31 0.00", "Se -2.18 -0.77 0.00", "Zn 2.19 3.23 0.00", "Zn -2.32 -3.15 0.00", "Zn -1.10 3.23 1.90", "Zn -1.10 3.23 -1.90", "Zn -3.41 -0.05 1.90", "Zn -3.41 -0.05 -1.90", "Zn 3.35 -0.05 2.01", "Zn 1.16 -3.15 2.01", "Zn 3.35 -0.05 -2.01", "Zn 1.16 -3.15 -2.01", "Zn 0.07 -0.05 3.91", "Zn 0.07 -0.05 -3.91"]}}, "run_times": ["r²SCAN relaxation of the host alone in the dipole's cell, with a search for lower electronic states, in our DFT code (576 atoms): 45 s on one H100.", "a search of a defect's sites and shapes, with the learned potential PET-MAD, 2 runs (576 atoms): 134 to 137 s each on 16 vCPUs (Intel Xeon).", "r²SCAN relaxation of the defect in the dipole's cell, with a search for lower electronic states, in our DFT code, 13 runs (575 atoms): 43 to 575 s each on one H100.", "relaxations with a learned potential, and not DFT, 17 runs (575 atoms): 2 to 8 s each on one shared H100.", "HSE06 single point of the defect in the dipole's cell, with a search for lower electronic states, in our DFT code, 2 runs (575 atoms): 99 to 101 s each on one H100.", "HSE06 single point of the host alone in the dipole's cell, with a search for lower electronic states, in our DFT code (576 atoms): 102 s on one H100.", "r²SCAN relaxation of carriers that the clean core traps, in the dipole's cell, with a search for lower electronic states, in our DFT code, 6 runs (576 atoms): 46 to 294 s each on one H100.", "r²SCAN relaxation of the host after the guest has left, in the dipole's cell, with a search for lower electronic states, in our DFT code (576 atoms): 59 s on one H100.", "HSE06 single point of carriers that the clean core traps, in the dipole's cell, with a search for lower electronic states, in our DFT code (576 atoms): 100 s on one H100.", "dielectric-dependent r²SCAN hybrid single point of the defect in the dipole's cell, with a search for lower electronic states, in our DFT code (575 atoms): 134 s on one H100.", "dielectric-dependent r²SCAN hybrid single point of the host alone in the dipole's cell, with a search for lower electronic states, in our DFT code (576 atoms): 134 s on one H100.", "r²SCAN relaxation of the host alone in the perfect supercell, with a search for lower electronic states, in our DFT code (576 atoms): 46 s on one H100.", "r²SCAN relaxation of the defect in the perfect supercell, with a search for lower electronic states, in our DFT code, 13 runs (575 atoms): 43 to 446 s each on one H100.", "HSE06 single point of the defect in the perfect supercell, with a search for lower electronic states, in our DFT code, 6 runs (575 atoms): 97 to 404 s each on one H100.", "HSE06 single point of the host alone in the perfect supercell, with a search for lower electronic states, in our DFT code (576 atoms): 96 s on one H100.", "dielectric-dependent r²SCAN hybrid single point of the defect in the perfect supercell, with a search for lower electronic states, in our DFT code (575 atoms): 134 s on one H100.", "dielectric-dependent r²SCAN hybrid single point of the host alone in the perfect supercell, with a search for lower electronic states, in our DFT code (576 atoms): 143 s on one H100."]}